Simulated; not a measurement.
{"film": "amorphous In–Ga–Zn oxide (In:Ga:Zn = 2:1:2)", "defect": "one H in an oxygen vacancy", "method": "Plane-wave PAW DFT in VASP 6.6.1, with the potentials In_d, Ga_d_GW, Zn, O and H, at 450 eV, in a periodic amorphous cell of about 72 metal atoms, made self-consistent at the one k-point (¼, ¼, ¼). Each run begins with a rough one in PBEsol, which in a charged cell gives a BRMIX warning, as it starts from neutral atoms. Every run is a single point at a structure that r²SCAN relaxed in our DFT code, in a cell that a learned potential had quenched. A defect's structure is a minimum from a search about one site. It needn't be the lowest there, nor its charge the stable one. The cell has one defect for about 100 O, and a uniform background cancels any charge. Its O are matched to the perfect film's by the least movement, which also names any vacant site, and a distance from the defect is from the nearest of that site and its H. r²SCAN and LAK are meta-GGAs, and HSE06 is a screened hybrid. A shift is a core electron's binding energy, as XPS sees it, less its element's mean in the perfect cell. An initial-state shift has no hole, and is that of the depth of r²SCAN's 1s level, for the metals too. A shift with the hole comes from the cost in total energy of taking an electron from one atom's O 1s, In 3d, Ga 2p or Zn 2p shell and out of the cell, while the valence electrons relax, without spin, and the atoms and the other core electrons are held. That cost less the 1s level's depth is set against its mean over eight O, or two atoms of that metal, drawn at random from the perfect cell, and the difference is added to the initial-state shift. A defect's cell is aligned with the perfect one on the levels of the half of the atoms that lie furthest from the defect. The atoms described are any hydroxyl's O, the nearest metal to any H on metal and, where electrons are trapped, the nearby metal or pair of metals whose spheres gain most s electrons in r²SCAN. Beside an H, those must also match the metals that hold the electrons in our DFT code. If that leaves no O or no metal, the most changed one is added, which is that within 4 Å whose 1s level the defect moves most, up or down. In, Ga and Zn count as bonded to O within 2.65, 2.35 and 2.5 Å, and to H within 2.45, 2.2 and 2.25, and H to O within 1.3.", "film's_making": "The film is modelled by 7 cubic, periodic and stoichiometric cells of 161 atoms, with no surface and no hydrogen of their own. A learned potential cooled each from a melt, at 10 K/ps from 1,900 to 700 K, at no pressure. 1 more of this film's cells was dropped for beginning to crystallise. r²SCAN relaxed the cells to zero pressure, though a cube keeps a shear stress of about 1 GPa, and aged them: it put a vacancy (neutral, and +2) or a proton at each O, or a hydride beside each metal atom, relaxed, undid that and relaxed again, and kept any form that was over 0.04 eV lower with no O–O or metal–metal bond. A wider search can still find lower ones. A sputtered or ALD film isn't made so, and its structure may differ.", "known_errors": "An initial-state shift can have the wrong sign beside a defect: in our first 450 or so defects, r²SCAN's hole added 0.4 to 1.0 eV at a hydroxyl, and took 0.3 to 1.0 eV from a metal with trapped electrons, 0.2 ± 0.1 from a hydride's metal and 0.1 ± 0.2 from an O beside a vacancy. Beside a charged defect that was alone, with no free carriers, the shifts would be roughly 0.2 eV higher for each positive charge and lower for each negative one, which can be 100% of them, and that isn't added. The few drawn atoms leave the zero of the shifts with a hole unsure by about 0.04 eV, or 8% of a shift of 0.5 eV. In five defects' cells, a cutoff of 600 eV or four k-points moved r²SCAN's shifts by at most 0.01 eV, or 2% of their mean size. Between gases, such shifts were within about 5% of those of PySCF with all electrons, though each metal had only two or three gases. No larger cell was tried, and no second code has repeated a film.", "lab_check": "Against hydroxyls' measured O 1s shifts in eight crystalline hydroxides and oxyhydroxides, r²SCAN's were 14% (0.16 eV) off on average, mostly too small, which passes our bar of 25%. LAK's and HSE06's were 12% off. In amorphous InGaZnO₄, ZnGa₂O₄ and ZnAl₂O₄, seven separations of O 1s from a metal's line, less the same in that metal's own oxide, were 92% (0.23 eV) off in r²SCAN, which misses that bar, though the sources themselves scatter by 0.1 to 0.3 eV. The shifts of metal–metal bonds in GaSe and InSe had the right sign and were 33% too small, but are too few for a test. No shift at a vacancy or a hydride was checked.", "series": "XPS shifts: single H atoms in oxygen vacancies in amorphous In–Ga–Zn oxide (In:Ga:Zn = 2:1:2)", "cell": {"name": "cell 1, site 81", "atoms_with_no_defect": "In28 Ga14 Zn28 O91", "side_Å": 12.74, "film's_density_g/cm³": 6.03}, "charge": "−1", "hydrogen_is": "H on metal", "metals_about_the_vacant_site_in_the_perfect_film": "InGaZn2", "atoms_within_4_Å_of_the_defect_or_described_below,_by_their_numbers_in_this_cell,_xyz_in_Å": "the vacant site: 0.82 -3.04 0.30; H 160: 0.00 0.00 0.00; Ga 35: 2.23 -2.76 0.68; Zn 48: 0.52 1.29 -0.73; Zn 69: -0.13 -1.45 -0.95; In 3: 0.79 -4.82 -0.27; O 152: -1.25 -1.73 0.68; In 15: 0.11 -0.94 2.33; O 125: 2.01 -1.19 1.65; O 103: 0.87 1.19 2.28; Ga 28: -2.59 -0.17 0.91; O 107: 2.35 1.48 -0.25; O 147: 1.30 -1.06 -2.31; O 113: -0.76 1.60 -2.27; O 82: 2.95 -4.89 -0.69; O 148: -2.83 0.45 -0.86; O 128: 3.54 -2.04 -0.48; O 138: -1.54 -4.90 -0.09; O 88: -0.29 3.05 -0.17; O 89: 3.65 -3.44 1.81; O 96: -1.59 -1.88 -2.12; Zn 43: -2.05 2.39 -0.90; O 156: -2.47 1.78 1.27; Zn 67: -1.94 0.02 -2.68; Ga 33: 2.69 1.17 1.60; O 87: -1.90 -0.29 2.79; O 126: -0.43 -2.67 3.51; In 1: -0.72 2.88 1.83; O 98: 0.75 -5.55 -2.29; In 22: -2.82 -3.19 0.21; Ga 31: 3.13 -1.51 -2.15; O 85: 0.48 5.96 0.55; O 77: 2.05 -5.83 2.71", "about_this_form": ["Its H is bonded as at charge +1, and metals nearby trap the two further electrons. Except in Ga-rich films with no In, such forms nearly always lie over their site's form at +1 in HSE06, even with the Fermi level at the conduction edge."], "atoms": [{"line": "O 1s of atom 128", "is": "the most changed O within 4 Å", "neighbours_(and_how_many_O_each_metal_has)": "Ga at 1.80 Å (4 O), Ga at 1.89 Å (3 O), Zn at 1.95 Å (5 O)", "from_the_defect_Å": 3.0, "in_the_perfect_film": "Ga at 1.81 Å (4 O), Ga at 1.85 Å (4 O), Zn at 1.95 Å (4 O)", "moved_from_there_Å": 0.23, "initial-state_shift_in_r²SCAN_eV": -0.27, "of_which_the_change_from_the_perfect_film_eV": -0.34, "shift_with_the_hole_eV": {"r²SCAN": -0.1, "LAK": -0.13, "HSE06": -0.12}}, {"line": "Zn 2p of atom 48", "is": "the nearest metal to an H on metal", "neighbours": "O at 1.90, 2.01 and 2.03 Å; H at 1.57 Å; nearest metal Zn at 2.79 Å", "from_the_defect_Å": 1.57, "in_the_perfect_film": "O at 1.92, 1.98, 2.04 and 2.05 Å; nearest metal Zn at 2.88 Å", "moved_from_there_Å": 0.21, "initial-state_shift_in_r²SCAN_eV": 0.62, "of_which_the_change_from_the_perfect_film_eV": 0.43, "shift_with_the_hole_eV": {"r²SCAN": 0.2, "LAK": 0.17, "HSE06": 0.18}}, {"line": "In 3d of atom 3", "is": "a metal with a share of the trapped electrons", "neighbours": "O at 2.14, 2.15, 2.20 and 2.34 Å; nearest metal Ga at 2.69 Å", "from_the_defect_Å": 1.87, "in_the_perfect_film": "O at 2.10, 2.10, 2.10, 2.12 and 2.25 Å; nearest metal Zn at 3.00 Å", "moved_from_there_Å": 0.25, "s_electrons_gained_in_r²SCAN": 0.1, "initial-state_shift_in_r²SCAN_eV": 0.26, "of_which_the_change_from_the_perfect_film_eV": 0.29, "shift_with_the_hole_eV": {"r²SCAN": -0.22, "LAK": -0.23, "HSE06": -0.23}}, {"line": "Ga 2p of atom 35", "is": "a metal with a share of the trapped electrons", "neighbours": "O at 1.86, 1.89 and 1.94 Å; nearest metal In at 2.69 Å", "from_the_defect_Å": 1.48, "in_the_perfect_film": "O at 1.82, 1.85, 1.88 and 1.88 Å; nearest metal Zn at 2.79 Å", "moved_from_there_Å": 0.38, "s_electrons_gained_in_r²SCAN": 0.08, "initial-state_shift_in_r²SCAN_eV": 0.13, "of_which_the_change_from_the_perfect_film_eV": 0.01, "shift_with_the_hole_eV": {"r²SCAN": -0.47, "LAK": -0.49, "HSE06": -0.5}}], "other_atoms_within_4_Å": {"columns": "the atom (and its neighbours), its distance from the defect in Å, its initial-state shift in r²SCAN, and the change in that from the perfect film, in eV", "rows": ["Zn 69 (3 O and 1 H, was 4 O) 1.74 0.68 0.65", "O 152 (In2GaZn, was InGaZn2) 2.23 -0.09 -0.28", "In 15 (5 O) 2.52 0.29 0.08", "O 125 (In2Ga, was In2Ga2) 2.58 -0.42 -0.33", "O 103 (In2Ga2) 2.72 0.13 0.04", "Ga 28 (5 O) 2.75 0.07 0.33", "O 107 (Ga2Zn) 2.79 0.17 -0.07", "O 147 (Ga2Zn) 2.86 0.43 0.01", "O 113 (GaZn3) 2.88 0.34 0.11", "O 82 (In2Zn2, was In2Zn) 2.98 -0.71 -0.12", "O 148 (GaZn3) 2.99 -0.63 -0.19", "O 138 (In2Zn2) 3.03 0.41 -0.17", "O 88 (InZn3) 3.07 0.09 -0.08", "O 89 (In2GaZn) 3.23 0.06 -0.32", "O 96 (InZn2, was In2Zn) 3.25 -0.27 -0.27", "Zn 43 (5 O, was 4 O) 3.27 0.08 -0.21", "O 156 (In2GaZn, was In3Ga) 3.30 -0.28 -0.14", "Zn 67 (5 O, was 4 O) 3.31 -0.36 -0.30", "Ga 33 (4 O, was 5 O) 3.35 0.35 0.09", "O 87 (In2GaZn) 3.39 0.24 0.29", "O 126 (In3Zn) 3.47 -0.20 -0.05", "In 1 (6 O) 3.49 -0.27 -0.24", "O 98 (InGaZn) 3.60 -0.10 -0.07", "In 22 (5 O) 3.65 0.27 0.07", "Ga 31 (4 O) 3.69 -0.24 -0.07", "O 85 (In2Zn2) 3.76 0.01 -0.11", "O 77 (In3) 3.89 -0.48 -0.17"]}, "initial-state_shifts_in_r²SCAN_of_the_cell's_90_O": {"mean_change_from_the_perfect_film_of_the_19_within_4_Å_eV": -0.12, "greatest_eV": {"here": 1.07, "at_the_same_sites_in_the_perfect_film": 1.14}, "number_over_+0.8_eV": {"here": 1, "at_the_same_sites_in_the_perfect_film": 1}}, "rough_addition_to_the_shifts_beside_the_defect_if_it_were_alone,_with_no_background_or_free_carriers,_as_a_point_charge_in_the_film's_calculated_static_permittivity_eV": -0.2, "mean_seconds_for_one_hole_on_16_vCPUs,_with_the_last_two_starting_from_r²SCAN's_orbitals": {"the start in PBEsol": 226, "r²SCAN": 402, "LAK": 491, "HSE06": 2658}, "run_times": ["r²SCAN ground state, with core levels and field gradients, in VASP, 2 runs (161 atoms): 555 to 606 s each on 16 vCPUs (Intel Xeon).", "single points with a core hole in r²SCAN, then LAK, then HSE06, in VASP, 4 runs (161 atoms): 3,239 to 4,476 s each on 16 vCPUs (AMD EPYC, Intel Xeon).", "LAK ground state, with core levels and field gradients, in VASP (161 atoms): 570 s on 16 vCPUs (Intel Xeon).", "HSE06 ground state, with core levels and field gradients, in VASP (161 atoms): 2,916 s on 16 vCPUs (Intel Xeon)."]}